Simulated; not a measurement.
{"material": "amorphous SiO₂/largely crystalline HfO₂ with an oxide layer of 75% Tl and 25% Al", "family": "dipole layers between amorphous silica and largely crystalline hafnia", "design": {"dopant": "Al", "codopant": "Tl", "share": 75}, "added_cations_1e14_per_cm2": {"Al": 1.81, "Tl": 5.44}, "method": "Learned potentials made this structure. NEP89 quenched the two films, and PET-MAD relaxed them, and then, with every mass set to 25 u, melted the middle of the stack at 5000 K, held it at 3200 K for 4.5 ps, cooled it to 1400 K in 9 ps and then to 100 K, and relaxed it. r²SCAN at 500 eV (PAW, Γ point, dipole correction) then relaxed it for up to 12 steps, towards 0.12 eV/Å. Atoms tagged 0 stayed where the potentials put them, and those tagged 2 moved as one body. The undoped stacks' and crystalline oxides' values were calculated beforehand in the DFT code, with the same PAW files. A threshold shift is the vacuum step of a blank, which is the same stack with a layer of HfO₂, less this stack's.", "check_against_measurements": "This method missed its check: for six elements, differences between mean shifts were 0.32 V off, where 0.25 was allowed and predicting no change gives 0.44. That supports a large change's direction, and not its size. The other quantities are unchecked. Measured with Al alone, in other stacks: +40 mV for each 10¹⁴/cm² (Suarez-Segovia et al., IEEE Electron Device Letters), and +0.12 V for 0.56 nm of its oxide (Zheng et al., IEEE Transactions on Electron Devices, 2022). No measured shift was compared for Tl.", "limits": "There is no silicon channel, gate metal or fixed charge, and the layer was put at the interface by hand. The potentials have no explicit long-range electrostatics. PET-MAD's energies favour large dipoles more than r²SCAN's do, so it probably exaggerates differences between layers. The slab's free faces can set its gap. The melt's height is fixed by an assumed volume for each oxide, which the added thickness mostly repeats.", "note": "This is one small glass. Its step scatters from glass to glass by 0.6 to 1.2 V, depending on the layer, so only the mean of many is a prediction. A state's shares are as the DFT code divides it among the atoms, and another division would give other shares.", "zero_of_the_shifts": "The blank only adds HfO₂ to HfO₂, which should shift nothing, yet its vacuum step lies 0.26 ± 0.05 V from that of the stack with no layer, for an unknown cause. So the zero of these shifts is unsure by about that much, and those from the blank were mostly more negative than the measured ones.", "threshold_shift_of_all_cells_V": {"mean": -1.077, "standard_error": 0.091, "cells": 123, "mean_from_the_stack_with_no_layer": -0.815}, "r2SCAN": {"vacuum_step_hafnia_less_silica_eV": 0.119, "slab_gap_eV": 3.58, "highest_filled_state_shares": {"Si": 0.01, "O": 0.56, "Hf": 0.02, "Tl": 0.41, "Al": 0.0}, "lowest_empty_state_shares": {"Si": 0.23, "O": 0.58, "Hf": 0.02, "Tl": 0.16, "Al": 0.0}, "threshold_shift_V": -1.36, "largest_force_left_eV_per_angstrom": 0.088, "dopants": {"Al": {"effective_coordination_number": 3.96, "oxygen_bond_angstrom": 1.774, "share_of_its_oxygens_on_Si": 0.29, "share_of_its_oxygens_on_Hf": 0.71}, "Tl": {"effective_coordination_number": 3.34, "oxygen_bond_angstrom": 2.598, "share_of_its_oxygens_on_Si": 0.36, "share_of_its_oxygens_on_Hf": 0.64}}, "Si_O_Si_bridges": 44, "oxygens_on_one_Si": 7, "O_O_bonds": 0}, "structure_from_the_learned_potentials": {"cell_angstrom": [10.5, 10.5, 29.0], "elements": "Si Si O O O O Si Si O Si Si Si O O Si O O O O O Si Si Si O Si Si O O Si Si O Si O O O O O Si Si O O O O O O O O O O O Si O Si O O O Si O O O Si O O O O O O O O Si Si O O O O O Hf Hf Hf O O O Hf O O O O O Hf O Hf O Hf O O O O Hf O O Hf O Hf Hf Hf O O Hf Hf O Hf O O O O O Hf O O O O O Hf Hf Hf O Hf O Hf O O O O O O Hf O O O O O Hf O Hf O Tl O Tl Al Tl O Al O O Tl Tl O Tl", "tags": "11101110100010000010101010011111000100001110011001001010010111100110010111211111121212222121212112221222111211222212111221212112221111222222112111111111111111", "positions_angstrom": [[1.979, 0.022, 12.449], [8.303, 0.992, 9.288], [1.93, 5.696, 9.592], [2.651, 1.291, 7.235], [3.182, 9.529, 13.303], [8.499, 9.006, 12.349], [3.67, 9.607, 15.173], [8.625, 1.405, 6.126], [9.724, 5.795, 13.59], [2.862, 2.906, 7.166], [1.826, 6.92, 8.519], [10.411, 3.842, 6.076], [5.876, 8.56, 12.466], [6.499, 3.457, 7.399], [7.624, 4.631, 7.443], [4.256, 3.054, 6.244], [7.015, 5.874, 6.619], [8.949, 10.359, 5.703], [4.581, 0.428, 15.306], [7.37, 8.236, 5.578], [9.345, 10.37, 12.014], [3.783, 0.12, 7.273], [1.779, 4.062, 9.547], [3.461, 9.398, 6.242], [7.297, 8.006, 11.847], [7.291, 8.768, 8.784], [8.755, 1.414, 7.769], [9.242, 4.966, 11.085], [9.228, 2.601, 13.335], [9.041, 4.021, 9.789], [8.706, 1.094, 12.878], [4.271, 8.227, 12.44], [2.096, 7.242, 5.373], [6.136, 8.044, 7.894], [7.091, 1.838, 5.64], [2.119, 4.184, 13.39], [9.135, 4.276, 6.989], [0.604, 6.722, 5.86], [6.324, 7.329, 6.43], [3.176, 3.6, 8.624], [2.199, 1.535, 12.934], [0.399, 10.083, 12.564], [8.32, 2.525, 9.949], [7.843, 4.937, 9.007], [9.776, 2.42, 5.494], [7.349, 8.024, 10.22], [1.695, 8.32, 9.346], [1.421, 3.504, 6.659], [3.222, 7.095, 7.695], [0.146, 3.799, 9.263], [3.409, 7.758, 6.217], [8.639, 8.682, 7.825], [8.624, 5.274, 12.567], [4.869, 7.239, 5.708], [3.808, 6.845, 12.999], [10.0, 7.893, 5.595], [8.78, 8.806, 6.176], [2.304, 10.415, 10.876], [7.026, 10.352, 9.032], [7.484, 6.468, 12.371], [1.598, 3.012, 12.458], [8.087, 3.776, 13.039], [2.145, 3.342, 10.941], [5.224, 0.85, 7.048], [3.758, 9.966, 8.734], [10.493, 2.841, 12.303], [4.604, 8.299, 15.291], [0.204, 5.249, 5.239], [0.657, 6.54, 7.477], [2.909, 9.273, 9.902], [5.748, 2.313, 6.527], [9.244, 0.18, 10.394], [6.008, 4.285, 18.044], [6.126, 2.49, 19.979], [7.862, 2.496, 23.755], [8.473, 0.725, 18.098], [7.358, 5.988, 18.279], [4.722, 4.247, 19.604], [4.641, 7.735, 19.64], [3.24, 7.657, 18.083], [3.265, 4.234, 18.062], [2.612, 6.0, 23.749], [9.971, 7.765, 19.596], [10.303, 2.498, 23.698], [0.746, 0.853, 18.035], [7.864, 5.994, 23.75], [2.605, 9.499, 23.753], [10.257, 7.751, 21.741], [9.008, 7.747, 23.328], [0.765, 7.671, 18.05], [6.421, 9.495, 22.228], [0.888, 2.457, 20.12], [9.009, 0.744, 23.33], [0.881, 6.021, 20.104], [7.534, 4.242, 21.938], [5.902, 7.872, 18.067], [8.871, 9.51, 19.921], [3.755, 0.746, 23.328], [5.008, 0.745, 21.743], [7.537, 0.743, 21.942], [2.113, 2.508, 18.536], [5.008, 7.744, 21.741], [3.756, 7.748, 23.325], [3.758, 4.247, 23.33], [9.964, 0.754, 19.609], [6.111, 9.49, 20.111], [0.804, 4.225, 18.188], [1.172, 6.0, 22.222], [7.378, 9.51, 18.5], [6.126, 6.023, 19.994], [6.422, 5.994, 22.227], [7.536, 7.747, 21.94], [5.008, 4.246, 21.745], [10.259, 0.746, 21.742], [0.901, 9.511, 19.968], [10.304, 5.999, 23.695], [2.097, 5.977, 18.506], [3.568, 5.963, 19.926], [3.58, 2.528, 19.952], [2.286, 7.751, 21.934], [2.287, 0.75, 21.936], [3.224, 0.823, 18.126], [6.421, 2.492, 22.228], [7.362, 2.559, 18.266], [1.169, 9.5, 22.223], [8.866, 2.512, 19.79], [4.64, 0.744, 19.648], [10.3, 9.5, 23.697], [1.172, 2.499, 22.225], [2.61, 2.499, 23.754], [8.505, 4.272, 17.988], [8.857, 6.006, 19.786], [5.895, 0.602, 18.084], [6.844, 2.156, 16.292], [5.046, 9.495, 23.696], [9.009, 4.244, 23.325], [5.052, 2.495, 23.702], [5.054, 5.999, 23.701], [7.857, 9.496, 23.761], [2.286, 4.249, 21.938], [3.568, 9.482, 19.772], [9.9, 4.257, 19.613], [10.258, 4.245, 21.74], [2.135, 9.474, 18.213], [8.479, 7.802, 18.104], [9.902, 0.43, 15.834], [6.916, 9.528, 16.306], [5.578, 4.19, 15.556], [6.018, 7.96, 16.259], [4.519, 4.654, 12.391], [2.35, 9.582, 16.067], [6.028, 0.61, 16.273], [3.871, 8.422, 10.873], [6.953, 6.462, 16.218], [0.587, 4.624, 15.377], [1.269, 6.616, 12.363], [9.774, 2.647, 14.832], [9.288, 7.575, 15.461]]}, "structure_after_r2SCAN": {"cell_angstrom": [10.5, 10.5, 29.0], "elements": "Si Si O O O O Si Si O Si Si Si O O Si O O O O O Si Si Si O Si Si O O Si Si O Si O O O O O Si Si O O O O O O O O O O O Si O Si O O O Si O O O Si O O O O O O O O Si Si O O O O O Hf Hf Hf O O O Hf O O O O O Hf O Hf O Hf O O O O Hf O O Hf O Hf Hf Hf O O Hf Hf O Hf O O O O O Hf O O O O O Hf Hf Hf O Hf O Hf O O O O O O Hf O O O O O Hf O Hf O Tl O Tl Al Tl O Al O O Tl Tl O Tl", "tags": "11101110100010000010101010011111000100001110011001001010010111100110010111211111121212222121212112221222111211222212111221212112221111222222112111111111111111", "positions_angstrom": [[1.901, 0.035, 12.374], [8.295, 0.994, 9.285], [1.932, 5.694, 9.582], [2.651, 1.291, 7.235], [3.076, 9.527, 13.194], [8.438, 9.015, 12.326], [3.495, 9.678, 15.023], [8.625, 1.405, 6.126], [9.666, 5.833, 13.527], [2.862, 2.906, 7.166], [1.826, 6.92, 8.519], [10.411, 3.842, 6.076], [5.824, 8.562, 12.427], [6.499, 3.457, 7.399], [7.624, 4.631, 7.443], [4.256, 3.054, 6.244], [7.015, 5.874, 6.619], [8.949, 10.359, 5.703], [4.399, 0.502, 15.093], [7.37, 8.236, 5.578], [9.288, 10.37, 11.988], [3.783, 0.12, 7.273], [1.769, 4.06, 9.534], [3.461, 9.398, 6.242], [7.246, 8.006, 11.828], [7.291, 8.768, 8.784], [8.755, 1.414, 7.769], [9.252, 4.99, 11.05], [9.172, 2.612, 13.256], [9.044, 4.022, 9.78], [8.624, 1.112, 12.803], [4.218, 8.223, 12.413], [2.096, 7.242, 5.373], [6.136, 8.044, 7.894], [7.091, 1.838, 5.64], [2.045, 4.201, 13.318], [9.135, 4.276, 6.989], [0.604, 6.722, 5.86], [6.324, 7.329, 6.43], [3.176, 3.6, 8.624], [2.135, 1.533, 12.886], [0.334, 10.089, 12.52], [8.31, 2.53, 9.93], [7.843, 4.937, 9.007], [9.776, 2.42, 5.494], [7.338, 8.016, 10.204], [1.667, 8.333, 9.303], [1.421, 3.504, 6.659], [3.222, 7.095, 7.695], [0.138, 3.809, 9.226], [3.409, 7.758, 6.217], [8.639, 8.682, 7.825], [8.583, 5.295, 12.514], [4.869, 7.239, 5.708], [3.761, 6.818, 12.91], [10.0, 7.893, 5.595], [8.78, 8.806, 6.176], [2.219, 10.439, 10.801], [7.026, 10.352, 9.032], [7.42, 6.459, 12.313], [1.541, 3.008, 12.415], [8.044, 3.79, 12.948], [2.11, 3.304, 10.899], [5.224, 0.85, 7.048], [3.758, 9.966, 8.734], [10.438, 2.824, 12.223], [4.423, 8.365, 15.104], [0.204, 5.249, 5.239], [0.657, 6.54, 7.477], [2.87, 9.288, 9.881], [5.748, 2.313, 6.527], [9.236, 0.174, 10.367], [5.74, 4.401, 17.838], [5.827, 2.603, 19.758], [7.543, 2.621, 23.542], [8.214, 0.841, 17.894], [7.088, 6.095, 18.09], [4.433, 4.371, 19.393], [4.366, 7.858, 19.425], [2.97, 7.778, 17.886], [2.996, 4.36, 17.851], [2.293, 6.126, 23.536], [9.691, 7.89, 19.396], [9.985, 2.624, 23.485], [0.482, 0.953, 17.83], [7.545, 6.12, 23.537], [2.286, 9.625, 23.539], [9.939, 7.877, 21.528], [8.69, 7.873, 23.115], [0.487, 7.802, 17.828], [6.103, 9.621, 22.014], [0.584, 2.571, 19.902], [8.69, 0.87, 23.117], [0.585, 6.161, 19.882], [7.216, 4.368, 21.725], [5.645, 7.989, 17.849], [8.581, 9.634, 19.727], [3.437, 0.872, 23.115], [4.689, 0.871, 21.53], [7.218, 0.869, 21.729], [1.838, 2.633, 18.339], [4.69, 7.87, 21.528], [3.437, 7.874, 23.112], [3.439, 4.373, 23.116], [9.68, 0.875, 19.404], [5.813, 9.616, 19.892], [0.53, 4.342, 18.005], [0.853, 6.126, 22.009], [7.109, 9.634, 18.309], [5.825, 6.151, 19.78], [6.103, 6.12, 22.014], [7.217, 7.872, 21.727], [4.689, 4.372, 21.532], [9.94, 0.872, 21.529], [0.612, 9.626, 19.76], [9.986, 6.125, 23.482], [1.83, 6.101, 18.305], [3.277, 6.086, 19.721], [3.285, 2.657, 19.747], [1.967, 7.877, 21.72], [1.968, 0.876, 21.723], [2.964, 0.957, 17.914], [6.102, 2.618, 22.015], [7.093, 2.681, 18.061], [0.85, 9.626, 22.01], [8.564, 2.633, 19.58], [4.368, 0.877, 19.428], [9.981, 9.626, 23.484], [0.854, 2.625, 22.012], [2.292, 2.625, 23.54], [8.238, 4.392, 17.778], [8.563, 6.128, 19.584], [5.639, 0.726, 17.859], [6.638, 2.27, 16.068], [4.728, 9.621, 23.482], [8.69, 4.37, 23.112], [4.734, 2.621, 23.488], [4.736, 6.125, 23.488], [7.538, 9.622, 23.547], [1.968, 4.374, 21.725], [3.287, 9.611, 19.555], [9.61, 4.375, 19.408], [9.94, 4.371, 21.526], [1.876, 9.605, 18.03], [8.217, 7.927, 17.908], [9.67, 0.46, 15.713], [6.712, 9.638, 16.101], [5.453, 4.347, 15.339], [5.854, 8.056, 16.056], [4.484, 4.633, 12.246], [2.152, 9.666, 15.875], [5.835, 0.721, 16.06], [3.825, 8.441, 10.847], [6.75, 6.546, 16.032], [0.494, 4.68, 15.295], [1.218, 6.656, 12.367], [9.724, 2.667, 14.748], [9.316, 7.663, 15.506]]}, "run_times": ["melt and quench of 2 cells with the learned potential PET-MAD, 64 runs (158 atoms): 2,006 to 5,754 s each on 4 vCPUs (AMD EPYC, Intel Xeon).", "r²SCAN relaxation, 123 runs (158 atoms): 98 to 1,261 s each on 16 vCPUs (AMD EPYC, Intel Xeon).", "HSE06 single point, 4 runs (158 atoms): 378 to 661 s each on 16 vCPUs (AMD EPYC, Intel Xeon)."]}